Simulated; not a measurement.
{"formula": "Ca2MgZnN", "space_group": "P4/mmm", "property": "optical response and colour of a metal", "method": {"name": "r²SCAN", "program": "dft", "known_error": "In our tests on 21 metals, its reflectance near 633 nm missed the measured one by 4 percentage points in the median, but by 19 to 28 in copper, TiN and AuAl₂, and in an earlier test by 38 in VN."}, "notes": ["The spectrum is that of independent particles, without local fields or spin–orbit coupling. The free electrons' damping isn't calculated, but taken as 0.1 eV. The transitions between bands are smeared by 0.1 eV, and their lifetimes, which would smooth peaks and dips, are left out.", "A reflectance is a flat surface's at normal incidence, and the colour is that of its mirror reflection in daylight. They and ε are means over polarisations. The film is free-standing and has that mean ε, and the sunlight is AM1.5G. The sphere is far smaller than the wavelength, and a value for a range is a mean over photon energy. The dip is the lowest clear local minimum from 390 to 750 nm, and its place is only rough.", "These are the figures of the magnetic order that is given, and can change much with that order. The plasma energy and colour can be far off if the moments are false. Its magnetic order, with its orbitals, has less symmetry than the structure, and so adds to any difference between polarisations. Domains, or warmth, would average that part out.", "The lowest plasmon is taken as the first energy at which ε₁ rises through zero with an ε₂ under 2, or under 5 if that zero is sharp. The strongest peak of energy loss can lie far higher. Over 8 eV ε₁ often grazes zero, so the plasmon can be many eV wide, and another zero could have counted. Its energy hasn't been tested against measurement."], "caution": "The crystal's structure or ground state is in some doubt; see the notes after the results.", "values": {"unscreened_plasma_energy_of_free_electrons_eV": 3.24, "polarisation_of_plasmon_and_onset": "along c", "lowest_plasmon_eV": 9.31, "interband_onset_eV": null, "reflectance_percent": {"450 nm": 31, "550 nm": 25, "633 nm": 33, "650 nm": 33}, "permittivity_at_633_nm": {"ε1": 0.89, "ε2": 2.6}, "dip_in_reflectance": {"wavelength_nm": 570, "reflectance_percent": 24}, "interband_ε2": {"0.5 eV": 50, "0.75 eV": 39, "1 eV": 21, "1.25 eV": 8.4, "1.5 eV": 3.9, "2 eV": 2.7, "3 eV": 9.0, "5 eV": 3.4}, "colour_CIELAB": {"L*": 58, "a*": 7, "b*": -7, "C*": 10}, "sunlight_absorbed_by_an_opaque_piece_percent": 47, "daylight_through_a_10_nm_film_percent": 64, "width_of_hyperbolic_range_eV": null, "absorption_of_a_small_sphere_in_water_um2_per_um3": {"400 to 700 nm": 24, "700 to 1350 nm": 17}, "mean_interband_ε2_from_800_to_2500_nm": 22}, "structure": {"cell": {"a": 4.934, "c": 4.193}, "sites": [["Ca", "2e", 0, 0.5, 0.5], ["Mg", "1a", 0, 0, 0], ["Zn", "1c", 0.5, 0.5, 0], ["N", "1b", 0, 0, 0.5]], "relaxed_in": "r²SCAN", "starting_structure": "a calculated one from the Alexandria database"}, "ground_state": {"method": "r²SCAN", "program": "dft", "energy_above_hull_meV_per_atom": 110, "magnetic_order": "antiferromagnetic"}, "notes_on_the_results": {"notes": ["The free electrons' plasma energy is 3.24 eV (2.8 across c and 4.0 along c). The plasmon is given for light polarised along c, where the crystal conducts best. That polarisation's ε₁ first rises through zero at 2.28 eV, but with an ε₂ of 2.9 that is too damped to count as a plasmon. With such a loss a zero counts only if its width is under a fifth of its energy, and this one's width is 0.90 eV. The lowest zero that is sharp, or has little loss, is the plasmon at 9.31 eV. By axis, the lowest plasmons are: 1.79 eV across c and none under 8 eV (a zero at 2.28 eV is too damped) along c.", "Up to 8 eV, the mean ε₂ of the transitions between bands has a local peak of 8.9 at 3.0 eV. For light polarised along c, the ε₂ of the transitions between bands is already over 1 at 0.3 eV, the lowest energy that is looked at, so no onset is given. A clear window, in which it stays under 1 just above the plasmon, is looked for only where the plasmon lies under 5 eV.", "At 633 nm, by axis, ε is 2.9 + 3.0i across c and −3.1 + 1.7i along c. Depending on the polarisation, the reflectance runs from 14 to 66%, a contrast of 51 points by the unrounded values.", "Between 0.5 and 5 eV, a small sphere of it in water absorbs with its most prominent peak at 1.94 eV, where its cross-section for each volume is 47 μm² per μm³ and ε is −3.5 + 1.8i for the polarisation that absorbs most. By 5 eV that cross-section has risen further, to 96. The sphere's plasmon needs ε₁ near −3.5 and a small ε₂.", "From 1.92 eV to 2.03 eV the crystal is hyperbolic: ε₁ is negative for one polarisation and positive for another, and in both larger in size than ε₂. The loss matters least at 2.01 eV, where ε is 3.5 + 3.4i across c and −2.2 + 1.8i along c. Its lower end is set by the positive ε₁, and just beyond it ε is 2.3 + 2.3i across c. Its upper end is set by the negative ε₁, and just beyond it ε is −1.7 + 1.9i along c.", "The order of its spins splits polarisations that the structure makes alike, so its contrast between polarisations and any hyperbolic range may owe something to that order, and aren't given as values.", "The remaining notes are on the crystal's structure and ground state.", "Only some starts reach its moments, and DFT often gives such a metal moments that the real one lacks, so this one's may not be real.", "In its magnetic order, a distortion strains the crystal by up to 0.3%, which is averaged out in the structure that is given."]}, "run_times": {"this_property": ["r²SCAN single point with independent-particle optics (10 atoms, 432 k-points, 128 bands, k·p interpolation between the k-points, spin-polarised): 2.7 min on 16 vCPUs (Intel Xeon)."]}}